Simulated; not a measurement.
{"formula": "RbKBeI4", "space_group": "P2_1/m", "property": "refractive index and optical absorption", "method": {"name": "r²SCAN+rVV10 by independent particles, moved to HSE06's gap, without excitons, local fields, phonons or spin–orbit coupling", "program": "dft", "known_error": "In our tests on 54 crystals with direct gaps over 1.2 eV, it missed the refractive index measured below the gap by 3% on average, while Abbe numbers were about a quarter too high, and absorption near the edge was often only half the measured."}, "notes": ["If p, d or f levels of I form a band edge, spin–orbit coupling mixes them, which can shrink the spread between polarisations.", "The onsets rest on HSE06's gap, which is too narrow in such halides, and leave out excitons, which lower a real edge and so take back part of that error. In our tests on five, that gap lay from 1.5 eV under the measured edge of absorption to 0.3 above it.", "The remaining notes are on the crystal's structure and ground state.", "The gap of a halide in r²SCAN+rVV10 is typically 25 to 35% too narrow, by our tests.", "With spin–orbit coupling a gap in r²SCAN+rVV10 is usually too narrow, so it needn't be nearer the real one than the gap without."], "caution": "Some of these results are doubtful; see the notes after them.", "structure": {"cell": {"a": 7.286, "b": 7.852, "c": 10.095, "beta": 109.93}, "sites": [["Rb", "2e", 0.1879, 0.25, 0.4096], ["K", "2e", 0.3062, 0.25, 0.9644], ["Be", "2e", 0.6888, 0.25, 0.7867], ["I", "2e", 0.8631, 0.25, 0.0405], ["I", "2e", 0.9091, 0.25, 0.6534], ["I", "4f", 0.5188, 0.5017, 0.2724]], "relaxed_in": "r²SCAN+rVV10", "starting_structure": "a calculated one from the Alexandria database"}, "values": {"refractive_index_at_long_wavelengths": 1.86, "electronic_permittivity": 3.46, "refractive_index_at_589_nm": 1.91, "birefringence_at_long_wavelengths": 0.007, "birefringence_at_589_nm": 0.008, "abbe_number": 27, "onset_of_direct_absorption_at_1_per_μm_eV": 5.13, "onset_above_band_gap_eV": 0.18, "onset_of_direct_absorption_at_10_per_μm_eV": 5.67, "direct_absorption_at_589_nm_per_μm": 0, "efficiency_of_an_ideal_solar_cell_0.5_μm_thick_by_direct_absorption_percent": 0.0}, "ground_state": {"method": "r²SCAN+rVV10", "program": "dft", "energy_above_hull_meV_per_atom": 0, "magnetic_order": "none"}, "notes_on_the_results": {"notes": ["Every transition is moved up by 0.42 eV, which makes the least direct gap 4.95 eV, as in HSE06. That is also its band gap.", "The transition across r²SCAN+rVV10's least direct gap, at Γ, is allowed: its Kane energy 2|p|²/m is 2.09 eV, as a mean over polarisations.", "Some polarisation reaches 1 per μm at 4.98 eV, and at 5.31 eV all of them do, a spread of 0.34 eV. The first polarisation lies along b and the last at 11° from c, 90° apart.", "Up to 12 eV, the mean ε₂, smoothed by 0.1 eV, has a peak of 7.5 at 7.8 eV.", "Spin–orbit coupling, which is left out, narrows the least direct gap by 0.28 eV, and may move the onsets by as much."]}, "run_times": {"this_property": ["HSE06 single point with band energies (14 atoms, 12 k-points, bands at 7 k-points): 30 s on 16 vCPUs (Intel Xeon).", "r²SCAN+rVV10 single point with independent-particle optics (14 atoms, 30 k-points, 179 bands, k·p interpolation between the k-points): 2.2 min on 4 vCPUs (Intel Xeon).", "r²SCAN+rVV10 single point with independent-particle optics (14 atoms, 30 k-points, 1 k-point for the optics, 48 empty bands): 67 s on 4 vCPUs (Intel Xeon).", "Together these used 21 vCPU-minutes."]}}